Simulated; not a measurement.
{"formula": "Pd8AgGa2", "space_group": "C2/m", "property": "plasma frequency and Fermi velocity", "method": {"name": "r²SCAN", "program": "The DFT code and BoltzTraP2 26.3.1", "known_error": "In our tests on 28 metals, its plasma frequencies missed the measured ones by 13% in the median and were mostly too high, most of all in the magnets Fe and FeSn, at 1.7 and 2.6 times the measured."}, "notes": ["BoltzTraP2 interpolated the bands from 2646 irreducible k-points. The sums over the Fermi surface are at 300 K, without spin–orbit coupling. The plasma frequency is Drude's, unscreened. All electrons are taken to have one mean free path λ, which isn't calculated. Correlations that make electrons heavier are left out."], "structure": {"cell": {"a": 13.72, "b": 4.033, "c": 6.337, "beta": 109.98}, "sites": [["Pd", "4i", 0.1043, 0, 0.4717], ["Pd", "4i", 0.1798, 0, 0.9268], ["Pd", "4i", 0.3461, 0, 0.778], ["Pd", "4i", 0.4572, 0, 0.2729], ["Ag", "2a", 0, 0, 0], ["Ga", "4i", 0.2818, 0, 0.3394]], "relaxed_in": "r²SCAN", "starting_structure": "a calculated one from the Alexandria database"}, "values": {"plasma_frequency_eV": 4.53, "rms_fermi_velocity_1e5_m_per_s": 5.05, "resistivity_times_mean_free_path_1e-16_ohm_m2": 14.1, "lowest_plasma_frequency_eV": 3.97, "highest_plasma_frequency_eV": 4.91, "resistivity_times_mean_free_path_along_best_axis_1e-16_ohm_m2": 12.8, "resistivity_times_mean_free_path_along_worst_axis_1e-16_ohm_m2": 15.9}, "ground_state": {"method": "r²SCAN", "program": "dft", "energy_above_hull_meV_per_atom": 19, "magnetic_order": "none"}, "notes_on_the_results": {"notes": ["The plasma frequency is 4.91 eV at 7° from the normal to the ab plane, 4.65 at 7° from a and 3.97 along b, with a root mean square of 4.53. On their own k-mesh, these sums have 0.46 states per eV and atom at the Fermi level.", "The resistivity times λ is 12.8 × 10⁻¹⁶ Ω m² at 2° from c, 13.9 at 2° from the normal to the bc plane and 15.9 along b, with a harmonic mean of 14.1."]}, "run_times": {"this_property": ["r²SCAN single point with band energies, 9 runs (11 atoms, 288 k-points): from 13 s (bands at 121 k-points) to 37 s (bands at 914 k-points) on 16 vCPUs (AMD EPYC), summing to 3.6 min.", "BoltzTraP2, band interpolation and Boltzmann transport, 4 runs (11 atoms, 7 bands): from 6 s (121 irreducible k-points) to 46 s (2,646 irreducible k-points) on 4 vCPUs (AMD EPYC), summing to 70 s.", "Together these used 62 vCPU-minutes."]}}